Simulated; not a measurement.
{"formula": "TiCu4Zn", "space_group": "Pmmm", "property": "Bader charges", "method": {"name": "r²SCAN, with Bader's analysis of the density", "program": "our DFT code", "known_error": "In our tests on over 100 crystals, our DFT code's and VASP's mean charges of an element differed by 0.01 e in the median, and by about 0.3 e at most, in perchlorates, where our DFT code's match a calculation with all the electrons."}, "notes": ["Sites are numbered by element in the order of the structure's list, and are given only where an element's atoms differ by 0.05 e or more.", "A Bader charge is not an oxidation state: in a salt it's usually smaller, and in an alloy it also counts how the atoms share the space.", "Our own script averages the atoms' charges, and gives any maximum of the density on a bond between two like atoms of a non-metal or metalloid to those atoms.", "Electrons between the atoms, as in an electride, count as an atom's unless the density has a maximum there."], "structure": {"cell": {"a": 2.61, "b": 3.614, "c": 8.019}, "sites": [["Ti", "1a", 0, 0, 0], ["Cu", "2q", 0, 0, 0.3346], ["Cu", "2t", 0.5, 0.5, 0.1777], ["Zn", "1h", 0.5, 0.5, 0.5]], "relaxed_in": "r²SCAN", "starting_structure": "a calculated one from the Alexandria database"}, "values": {"mean_charges_e": {"Ti": 1.17, "Cu": -0.34, "Zn": 0.19}, "charges_of_unlike_sites_e": {"Cu1": -0.18, "Cu2": -0.5}, "mean_basin_volumes_Å3": {"Ti": 10.5, "Cu": 13.2, "Zn": 12.2}}, "ground_state": {"method": "r²SCAN", "program": "our DFT code", "energy_above_hull_meV_per_atom": 59, "magnetic_order": "none"}, "run_times": {"this_property": ["Our DFT code, r²SCAN single point with Bader charges (6 atoms, 1,120 k-points): 32 s on 4 vCPUs (AMD EPYC)."]}}